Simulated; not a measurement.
{"material": "amorphous Al₀.₆Ta₀.₄O₁.₆₃N₀.₁₈ on monolayer MoTe₂", "family": "amorphous insulators on monolayer channels", "design": {"channel": "MoTe2", "host": "Al", "guest": "Ta", "share": 0.4, "nitrogen": 0.1}, "what": "one periodic stack of amorphous Al₀.₆Ta₀.₄O₁.₆₃N₀.₁₈ and monolayer MoTe₂, with two interfaces", "formula": "Al33Mo12Ta22H8N11O92Te24", "method": "A stack is periodic, with one perfect trigonal prismatic sheet of 12 formula units between the two faces of a film of the insulator. The film was melted and quenched alone by the learned potential PET-MAD, with every mass set to 25 u, and four hydrogens on each face, which extra anions balance (two H₂O in an oxide). Restraints kept it within 21 Å, the anions apart, and each hydrogen on an anion near its face. That potential, with D3's dispersion, laid the sheet on the film and set the stack's height. Then r²SCAN+rVV10 relaxed its atoms for up to about eight steps at Γ, and r²SCAN at one other k-point lined up the sheet and the film's middle by the potentials at their atoms. The insulator's edges are medians over 6 cells of the glass alone, which PET-MAD quenched and r²SCAN relaxed. They are from PBE0 with 1/ε∞ of exact exchange, in one snapshot of PET-MAD's zero-point and 300 K vibrations. The sheet is cut from the 2H crystal, as r²SCAN+rVV10 relaxes that. Its edges are the free sheet's in HSE06, each moved as spin–orbit coupling moves r²SCAN's. The code is our DFT code, but for the crystal, the spin–orbit shifts and the glass's ε∞, which are VASP's.", "check_against_measurements": {"summary": "This method failed its check, against 20 barriers for holes by photoemission on MoS₂ and WS₂ of one or more layers. A change of insulator was 1.31 eV off (root mean square), where 0.5 was allowed and predicting no change gives 1.28. The values were 1.0 eV off, and the worst, one each of TiO₂ and ZnO, 2.5 eV. Three changes of channel on silica were 0.95 eV off, against 0.57. Six conduction edges by internal photoemission were from 0.4 eV too low to 1.4 eV too high. These figures are from before hydrogen was tethered to the anions in the melt. The channel's gap, which the barrier for electrons subtracts, is unchecked, as are the density, the permittivity and the bonds.", "properties": {}}, "caveats": ["The barriers rest on the dipoles of the film's faces, which the potential and the assumed amount of hydrogen set, and the standard errors leave that out. The potential feels no long-range field, and nothing keeps a film unpolarised. So a stack's barriers are for the film's middle, between faces whose own can differ by 2 eV. An insulator that is grown on a sheet may meet it quite differently, and its screening of the sheet's gap isn't included.", "A stack has a gap if r²SCAN gives it over 0.3 eV at its one k-point. The others are averaged in, and the mean is unsound if they are the majority.", "By our own rule, a cell is partly crystallised if its cations' strongest Bragg peak is over half a perfect crystal's. Glassy ones have 0.15 to 0.4 of it, and some lie between.", "The hybrid's gaps of these glasses can miss those of real films by about 2 eV either way. Silica's is 9.9 eV against a measured 8.9 (Afanas'ev and Stesmans, 2000).", "The quick quench leaves defects in some films, such as molecules of water, or silicon with under four anions."], "this_stack": {"electron_barrier_ev": 0.546, "hole_barrier_ev": 3.511, "r2scan_gap_at_one_k_point_ev": 1.453}, "mean_of_all_stacks": {"electron_barrier_ev": 0.937, "hole_barrier_ev": 3.118, "percent_with_a_gap": 100.0}, "partly_crystallised": false, "strongest_bragg_peak_of_the_cations": 0.167, "closest_pair_across_without_hydrogen": {"atoms": "Te–O", "angstrom": 3.1}, "hydrogens_on_no_anion": 0, "oxygens_with_two_or_more_hydrogens": 0, "quench_ps": 15.0, "structure_from_learned_potential": {"lattice_angstrom": [[12.271, 0.0, 0.0], [-6.135, 10.627, 0.0], [0.0, 0.0, 27.802]], "sites_fractional": [["Mo", 0.1691, 0.677, 0.065], ["Te", 0.836, 0.342, 0.999], ["Te", 0.8355, 0.3417, 0.1275], ["Mo", 0.3343, 0.0093, 0.0635], ["Te", 0.0029, 0.6741, 0.9989], ["Te", 0.0002, 0.6761, 0.1283], ["Mo", 0.1668, 0.1757, 0.063], ["Te", 0.8335, 0.842, 0.9983], ["Te", 0.8362, 0.8433, 0.128], ["Mo", 0.3354, 0.509, 0.0655], ["Te", 0.0009, 0.176, 0.9986], ["Te", 0.0016, 0.1753, 0.1287], ["Mo", 0.5011, 0.8426, 0.0645], ["Te", 0.171, 0.5114, 0.0012], ["Te", 0.1675, 0.5085, 0.1294], ["Mo", 0.5013, 0.343, 0.0633], ["Te", 0.168, 0.009, 0.9983], ["Te", 0.1646, 0.0079, 0.1263], ["Mo", 0.6694, 0.6762, 0.0641], ["Te", 0.3343, 0.3438, 0.9991], ["Te", 0.3339, 0.3396, 0.1288], ["Mo", 0.8356, 0.0096, 0.0636], ["Te", 0.501, 0.6745, 0.0008], ["Te", 0.5031, 0.6767, 0.1291], ["Mo", 0.668, 0.1757, 0.0633], ["Te", 0.3348, 0.842, 0.9996], ["Te", 0.3352, 0.8446, 0.1291], ["Mo", 0.8349, 0.5087, 0.0635], ["Te", 0.5012, 0.1758, 0.9988], ["Te", 0.5018, 0.1766, 0.1275], ["Mo", 0.0, 0.8412, 0.0625], ["Te", 0.6685, 0.5094, 0.9987], ["Te", 0.6682, 0.5087, 0.128], ["Mo", 0.0025, 0.342, 0.0639], ["Te", 0.6675, 0.0082, 0.999], ["Te", 0.6691, 0.0103, 0.1282], ["O", 0.0892, 0.2909, 0.2826], ["O", 0.382, 0.6887, 0.5325], ["O", 0.3266, 0.8177, 0.8256], ["Ta", 0.5388, 0.4385, 0.7789], ["N", 0.387, 0.4174, 0.7561], ["Ta", 0.5883, 0.3253, 0.4697], ["Al", 0.4515, 0.028, 0.5458], ["Al", 0.2192, 0.0141, 0.2738], ["Ta", 0.7278, 0.0823, 0.5883], ["Ta", 0.2608, 0.2763, 0.5097], ["N", 0.9034, 0.7963, 0.7421], ["O", 0.1558, 0.2302, 0.8752], ["O", 0.8496, 0.7763, 0.5656], ["Al", 0.4343, 0.9779, 0.2884], ["O", 0.0007, 0.022, 0.5853], ["N", 0.0376, 0.9538, 0.3652], ["N", 0.8068, 0.7422, 0.3141], ["O", 0.2278, 0.9404, 0.4274], ["O", 0.5793, 0.6968, 0.5578], ["Al", 0.4142, 0.7677, 0.3243], ["Al", 0.5193, 0.7323, 0.4233], ["Al", 0.9567, 0.8811, 0.3032], ["O", 0.489, 0.2996, 0.6188], ["O", 0.5864, 0.764, 0.8811], ["O", 0.2898, 0.0279, 0.2193], ["Al", 0.1513, 0.8007, 0.3252], ["O", 0.1231, 0.2089, 0.382], ["Al", 0.7926, 0.4982, 0.7026], ["O", 0.9163, 0.4422, 0.4286], ["Ta", 0.7534, 0.8311, 0.7232], ["O", 0.6423, 0.2766, 0.4156], ["O", 0.293, 0.9556, 0.3143], ["O", 0.7263, 0.9265, 0.5933], ["O", 0.983, 0.6594, 0.4984], ["N", 0.2154, 0.705, 0.449], ["O", 0.6347, 0.5057, 0.5626], ["O", 0.4744, 0.0999, 0.6782], ["Ta", 0.3809, 0.1126, 0.8159], ["O", 0.7402, 0.408, 0.4997], ["Ta", 0.0781, 0.1627, 0.3127], ["O", 0.0319, 0.372, 0.914], ["O", 0.7655, 0.1271, 0.5111], ["O", 0.2798, 0.3723, 0.4563], ["O", 0.5197, 0.1147, 0.2552], ["O", 0.396, 0.8256, 0.2624], ["O", 0.9119, 0.5399, 0.7457], ["O", 0.4118, 0.0391, 0.8695], ["Al", 0.0537, 0.2305, 0.7121], ["O", 0.4357, 0.2814, 0.5138], ["O", 0.0714, 0.1331, 0.7554], ["O", 0.5227, 0.1118, 0.4882], ["O", 0.1691, 0.6295, 0.7769], ["O", 0.9894, 0.2625, 0.4564], ["Al", 0.0999, 0.3352, 0.8679], ["O", 0.7416, 0.9522, 0.3344], ["Ta", 0.2982, 0.5041, 0.7628], ["Al", 0.8543, 0.8969, 0.6021], ["Ta", 0.9485, 0.2662, 0.5208], ["O", 0.5893, 0.7518, 0.7026], ["O", 0.7204, 0.3543, 0.6718], ["O", 0.0045, 0.8445, 0.4534], ["Al", 0.3613, 0.7776, 0.4881], ["N", 0.0911, 0.7957, 0.8016], ["Al", 0.007, 0.3702, 0.4119], ["Al", 0.8247, 0.6115, 0.3397], ["Al", 0.9752, 0.3171, 0.7797], ["O", 0.5354, 0.7286, 0.3033], ["O", 0.381, 0.4384, 0.5486], ["O", 0.3576, 0.6853, 0.9055], ["O", 0.989, 0.2218, 0.8243], ["O", 0.1243, 0.3752, 0.7479], ["Al", 0.7545, 0.1097, 0.7124], ["Al", 0.367, 0.2751, 0.3352], ["O", 0.3168, 0.8841, 0.5135], ["Al", 0.5187, 0.7984, 0.5746], ["O", 0.6011, 0.1583, 0.58], ["O", 0.3316, 0.5947, 0.7072], ["O", 0.3336, 0.036, 0.5796], ["O", 0.9593, 0.4194, 0.5254], ["O", 0.1016, 0.9172, 0.6395], ["O", 0.581, 0.5571, 0.8264], ["O", 0.6647, 0.4998, 0.7322], ["O", 0.1728, 0.1215, 0.4756], ["Al", 0.4804, 0.0102, 0.7261], ["O", 0.3514, 0.4004, 0.352], ["O", 0.3235, 0.1702, 0.385], ["Al", 0.4464, 0.5901, 0.5218], ["Ta", 0.16, 0.8142, 0.4749], ["Al", 0.6967, 0.6581, 0.5476], ["O", 0.5488, 0.9498, 0.5493], ["Al", 0.2356, 0.6381, 0.393], ["O", 0.1022, 0.6156, 0.8676], ["Al", 0.9473, 0.7933, 0.3946], ["O", 0.8687, 0.6253, 0.8319], ["O", 0.7056, 0.1165, 0.6526], ["Al", 0.666, 0.6239, 0.435], ["O", 0.5844, 0.4552, 0.4401], ["O", 0.9216, 0.3063, 0.3605], ["O", 0.8016, 0.9956, 0.7165], ["O", 0.2084, 0.4703, 0.8339], ["O", 0.8496, 0.8387, 0.6603], ["Ta", 0.7825, 0.3323, 0.3699], ["O", 0.0821, 0.8614, 0.2791], ["O", 0.2345, 0.7142, 0.3372], ["O", 0.7125, 0.3658, 0.2252], ["O", 0.4579, 0.7915, 0.6294], ["O", 0.3967, 0.6878, 0.381], ["Al", 0.6952, 0.793, 0.3343], ["N", 0.7717, 0.4453, 0.326], ["O", 0.2226, 0.1821, 0.5756], ["Al", 0.6708, 0.0386, 0.3473], ["Ta", 0.9826, 0.7853, 0.6828], ["N", 0.6876, 0.1922, 0.3261], ["O", 0.1675, 0.4709, 0.3971], ["O", 0.0059, 0.7108, 0.3567], ["O", 0.8797, 0.6246, 0.6615], ["Al", 0.9037, 0.4958, 0.4864], ["O", 0.9686, 0.949, 0.8398], ["Ta", 0.5819, 0.2282, 0.6393], ["Ta", 0.2397, 0.8149, 0.7631], ["N", 0.5155, 0.8602, 0.4563], ["O", 0.5057, 0.9358, 0.3349], ["O", 0.0953, 0.8806, 0.5343], ["Ta", 0.9926, 0.5809, 0.8055], ["N", 0.9044, 0.1857, 0.5863], ["O", 0.9059, 0.2331, 0.727], ["Ta", 0.6286, 0.2774, 0.2829], ["O", 0.097, 0.2305, 0.6552], ["Ta", 0.9398, 0.7934, 0.8084], ["Al", 0.9227, 0.7684, 0.5087], ["O", 0.629, 0.0751, 0.7482], ["Ta", 0.0776, 0.1186, 0.8221], ["Al", 0.2411, 0.3729, 0.3947], ["O", 0.7118, 0.7932, 0.7901], ["O", 0.5007, 0.3028, 0.3048], ["Al", 0.4871, 0.3837, 0.5686], ["Al", 0.5745, 0.6987, 0.8243], ["Al", 0.0643, 0.1864, 0.5968], ["O", 0.7586, 0.6891, 0.4881], ["O", 0.4153, 0.6503, 0.8054], ["Ta", 0.6196, 0.0355, 0.4679], ["O", 0.6962, 0.0843, 0.4097], ["O", 0.9761, 0.0183, 0.2757], ["N", 0.3535, 0.0054, 0.7652], ["Ta", 0.2631, 0.6522, 0.8492], ["O", 0.6467, 0.7337, 0.3943], ["O", 0.1269, 0.7871, 0.7092], ["O", 0.1139, 0.2833, 0.5392], ["O", 0.5093, 0.6165, 0.4636], ["O", 0.8034, 0.6443, 0.4014], ["Al", 0.4432, 0.7456, 0.6874], ["O", 0.5115, 0.2807, 0.8046], ["O", 0.2284, 0.1058, 0.8218], ["Ta", 0.1689, 0.0576, 0.4104], ["Ta", 0.169, 0.0049, 0.5828], ["O", 0.9402, 0.4103, 0.8148], ["O", 0.234, 0.1599, 0.296], ["O", 0.3938, 0.8411, 0.721], ["H", 0.5468, 0.7375, 0.2689], ["H", 0.3372, 0.7841, 0.2366], ["H", 0.7894, 0.4452, 0.2273], ["H", 0.3779, 0.0899, 0.2171], ["H", 0.0197, 0.4416, 0.906], ["H", 0.6629, 0.8361, 0.8915], ["H", 0.4514, 0.7225, 0.9021], ["H", 0.3909, 0.9513, 0.8638]]}, "structure_after_r2scan": {"lattice_angstrom": [[12.271, 0.0, 0.0], [-6.135, 10.627, 0.0], [0.0, 0.0, 27.802]], "sites_fractional": [["Mo", 0.1833, 0.699, 0.0685], ["Te", 0.8509, 0.3652, 0.0038], ["Te", 0.8532, 0.3651, 0.1317], ["Mo", 0.3493, 0.0322, 0.0681], ["Te", 0.0169, 0.6984, 0.0033], ["Te", 0.0164, 0.6988, 0.1332], ["Mo", 0.183, 0.1993, 0.068], ["Te", 0.8498, 0.8658, 0.0036], ["Te", 0.851, 0.8661, 0.1335], ["Mo", 0.3512, 0.5331, 0.0691], ["Te", 0.0165, 0.1979, 0.0032], ["Te", 0.0175, 0.199, 0.1334], ["Mo", 0.5182, 0.8661, 0.0685], ["Te", 0.1855, 0.5336, 0.0045], ["Te", 0.1837, 0.5325, 0.1333], ["Mo", 0.5167, 0.3664, 0.0683], ["Te", 0.1829, 0.0321, 0.0032], ["Te", 0.1813, 0.0326, 0.1321], ["Mo", 0.6848, 0.6996, 0.0688], ["Te", 0.3502, 0.3669, 0.0035], ["Te", 0.3498, 0.365, 0.1333], ["Mo", 0.8506, 0.0325, 0.0687], ["Te", 0.5182, 0.6988, 0.0046], ["Te", 0.5182, 0.6999, 0.1337], ["Mo", 0.6832, 0.1982, 0.0684], ["Te", 0.3505, 0.8658, 0.0036], ["Te", 0.3506, 0.8651, 0.1322], ["Mo", 0.8503, 0.5323, 0.0683], ["Te", 0.5167, 0.1993, 0.0036], ["Te", 0.5162, 0.1995, 0.1324], ["Mo", 0.016, 0.8649, 0.0681], ["Te", 0.6839, 0.5329, 0.0036], ["Te", 0.6838, 0.5326, 0.1331], ["Mo", 0.019, 0.365, 0.0679], ["Te", 0.684, 0.0323, 0.0036], ["Te", 0.6841, 0.0327, 0.1335], ["O", 0.0911, 0.287, 0.283], ["O", 0.379, 0.685, 0.5333], ["O", 0.3201, 0.8115, 0.8247], ["Ta", 0.5375, 0.4362, 0.7769], ["N", 0.3837, 0.4132, 0.7543], ["Ta", 0.5876, 0.3233, 0.4697], ["Al", 0.4471, 0.0235, 0.5451], ["Al", 0.2168, 0.006, 0.2761], ["Ta", 0.7229, 0.0777, 0.5868], ["Ta", 0.2575, 0.2715, 0.5083], ["N", 0.9041, 0.7954, 0.7405], ["O", 0.1562, 0.2269, 0.8739], ["O", 0.8458, 0.7705, 0.5646], ["Al", 0.4194, 0.9701, 0.2788], ["O", 0.9955, 0.0166, 0.5832], ["N", 0.0341, 0.9515, 0.3641], ["N", 0.8032, 0.7396, 0.3146], ["O", 0.2245, 0.9365, 0.4267], ["O", 0.576, 0.6909, 0.5577], ["Al", 0.4085, 0.7653, 0.3214], ["Al", 0.5147, 0.7275, 0.4222], ["Al", 0.9517, 0.8764, 0.3015], ["O", 0.4874, 0.2951, 0.6178], ["O", 0.5813, 0.7652, 0.8778], ["O", 0.3152, 0.0014, 0.2317], ["Al", 0.1474, 0.7947, 0.3254], ["O", 0.1244, 0.2038, 0.3813], ["Al", 0.7891, 0.4951, 0.7012], ["O", 0.9177, 0.4397, 0.4285], ["Ta", 0.7483, 0.8236, 0.7215], ["O", 0.6426, 0.2757, 0.4162], ["O", 0.2871, 0.9474, 0.3174], ["O", 0.7199, 0.9202, 0.5918], ["O", 0.9801, 0.6555, 0.4975], ["N", 0.2132, 0.7004, 0.4486], ["O", 0.628, 0.4982, 0.5586], ["O", 0.4694, 0.0941, 0.6768], ["Ta", 0.3785, 0.1105, 0.8152], ["O", 0.74, 0.4051, 0.4994], ["Ta", 0.0737, 0.1558, 0.3124], ["O", 0.0429, 0.3768, 0.9146], ["O", 0.761, 0.1219, 0.5091], ["O", 0.2772, 0.3672, 0.455], ["O", 0.5413, 0.1087, 0.2525], ["O", 0.3797, 0.8102, 0.2599], ["O", 0.9074, 0.5346, 0.7443], ["O", 0.4099, 0.0378, 0.8686], ["Al", 0.0499, 0.2238, 0.7118], ["O", 0.4293, 0.2753, 0.5132], ["O", 0.0671, 0.1274, 0.7553], ["O", 0.5165, 0.1071, 0.4874], ["O", 0.162, 0.6252, 0.7755], ["O", 0.9847, 0.255, 0.4544], ["Al", 0.1011, 0.3324, 0.8678], ["O", 0.7339, 0.9471, 0.3355], ["Ta", 0.2944, 0.4991, 0.7615], ["Al", 0.8494, 0.8915, 0.6005], ["Ta", 0.9452, 0.2611, 0.5186], ["O", 0.5827, 0.7432, 0.7028], ["O", 0.7165, 0.3488, 0.6716], ["O", 0.0007, 0.8404, 0.4522], ["Al", 0.3578, 0.7723, 0.4885], ["N", 0.0856, 0.7941, 0.8003], ["Al", 0.0067, 0.3671, 0.4108], ["Al", 0.8206, 0.6075, 0.3391], ["Al", 0.9724, 0.3116, 0.7796], ["O", 0.5307, 0.724, 0.3021], ["O", 0.3757, 0.4334, 0.5481], ["O", 0.354, 0.6791, 0.9046], ["O", 0.9883, 0.2199, 0.8247], ["O", 0.1205, 0.3694, 0.7467], ["Al", 0.7503, 0.1047, 0.7117], ["Al", 0.3651, 0.266, 0.3331], ["O", 0.3122, 0.8787, 0.513], ["Al", 0.5194, 0.796, 0.5746], ["O", 0.5989, 0.155, 0.5785], ["O", 0.3254, 0.5887, 0.7055], ["O", 0.3297, 0.0322, 0.5786], ["O", 0.9591, 0.4151, 0.5249], ["O", 0.0986, 0.9151, 0.6386], ["O", 0.5752, 0.5524, 0.8246], ["O", 0.6628, 0.5016, 0.7298], ["O", 0.1692, 0.1154, 0.4751], ["Al", 0.474, 0.0048, 0.7255], ["O", 0.3526, 0.3929, 0.3507], ["O", 0.3212, 0.1634, 0.384], ["Al", 0.4422, 0.5857, 0.5218], ["Ta", 0.1568, 0.8096, 0.4738], ["Al", 0.693, 0.6526, 0.546], ["O", 0.5442, 0.9457, 0.5487], ["Al", 0.2329, 0.6336, 0.3918], ["O", 0.0978, 0.6102, 0.8659], ["Al", 0.9416, 0.7905, 0.3934], ["O", 0.8633, 0.6196, 0.8298], ["O", 0.7029, 0.1134, 0.6513], ["Al", 0.6627, 0.6201, 0.434], ["O", 0.5807, 0.452, 0.4405], ["O", 0.9241, 0.3069, 0.359], ["O", 0.7927, 0.9871, 0.7152], ["O", 0.2057, 0.4662, 0.8316], ["O", 0.8431, 0.8324, 0.6587], ["Ta", 0.7824, 0.3301, 0.3686], ["O", 0.0778, 0.8566, 0.2785], ["O", 0.2273, 0.7072, 0.3368], ["O", 0.7149, 0.3728, 0.2262], ["O", 0.4582, 0.789, 0.6294], ["O", 0.3944, 0.6875, 0.3794], ["Al", 0.6893, 0.7886, 0.3332], ["N", 0.7702, 0.4428, 0.3264], ["O", 0.2187, 0.1789, 0.5751], ["Al", 0.6588, 0.0322, 0.3447], ["Ta", 0.9788, 0.7806, 0.6809], ["N", 0.6885, 0.191, 0.3262], ["O", 0.1682, 0.4662, 0.3964], ["O", 0.0012, 0.7087, 0.3563], ["O", 0.8764, 0.6194, 0.6597], ["Al", 0.9033, 0.4917, 0.4861], ["O", 0.964, 0.9437, 0.8399], ["Ta", 0.5795, 0.2227, 0.6387], ["Ta", 0.2332, 0.8102, 0.7627], ["N", 0.5115, 0.855, 0.4563], ["O", 0.4975, 0.933, 0.3284], ["O", 0.0919, 0.8769, 0.5334], ["Ta", 0.9867, 0.5749, 0.8046], ["N", 0.8991, 0.1781, 0.5838], ["O", 0.9018, 0.2255, 0.7271], ["Ta", 0.6287, 0.2688, 0.2799], ["O", 0.0892, 0.2207, 0.6543], ["Ta", 0.932, 0.7886, 0.8081], ["Al", 0.9201, 0.7648, 0.5075], ["O", 0.6238, 0.0708, 0.7465], ["Ta", 0.0746, 0.1133, 0.8222], ["Al", 0.2422, 0.369, 0.3929], ["O", 0.7122, 0.7862, 0.789], ["O", 0.4934, 0.2831, 0.3018], ["Al", 0.481, 0.3774, 0.5678], ["Al", 0.5711, 0.695, 0.8226], ["Al", 0.0601, 0.1816, 0.5952], ["O", 0.7557, 0.6879, 0.4869], ["O", 0.4113, 0.6461, 0.8033], ["Ta", 0.6126, 0.0307, 0.4667], ["O", 0.6842, 0.0775, 0.408], ["O", 0.9694, 0.0139, 0.2751], ["N", 0.3492, 0.0004, 0.7649], ["Ta", 0.2595, 0.6471, 0.849], ["O", 0.6415, 0.7276, 0.3934], ["O", 0.1219, 0.7821, 0.708], ["O", 0.1093, 0.2777, 0.5377], ["O", 0.5041, 0.6129, 0.4634], ["O", 0.7993, 0.64, 0.4009], ["Al", 0.4378, 0.7404, 0.6873], ["O", 0.5082, 0.2775, 0.8012], ["O", 0.2247, 0.1003, 0.8201], ["Ta", 0.1657, 0.054, 0.4093], ["Ta", 0.1648, 0.0015, 0.5818], ["O", 0.9341, 0.4047, 0.8134], ["O", 0.23, 0.1522, 0.2942], ["O", 0.3887, 0.8362, 0.7203], ["H", 0.538, 0.7218, 0.2676], ["H", 0.3245, 0.7633, 0.2339], ["H", 0.8021, 0.4373, 0.2253], ["H", 0.3679, 0.0653, 0.2088], ["H", 0.0268, 0.4445, 0.908], ["H", 0.6585, 0.8269, 0.8924], ["H", 0.4487, 0.719, 0.9018], ["H", 0.3896, 0.9501, 0.8636]]}, "definitions": "The barrier for holes is the channel's valence edge less the insulator's, and that for electrons is the insulator's conduction edge less the channel's. By our own rule, the glass's valence edge passes over one filled level for every 20 anions, which in oxides usually puts it 0.2 to 0.7 eV under the highest, and with nitrogen can put it further. Its conduction edge passes over up to as many empty levels that are spread over fewer than ten atoms.", "run_times": ["r²SCAN and HSE06 on the channel in our DFT code, 2 runs (3 to 12 atoms): 17 to 235 s each on 16 vCPUs (AMD EPYC, Intel Xeon).", "melt, quench and vibrations of the glass with PET-MAD, 6 runs (112 atoms): 1,071 to 1,195 s each on 4 vCPUs (Intel Xeon).", "r²SCAN relaxation of the glass in our DFT code, 6 runs (112 atoms): 168 to 369 s each on 16 vCPUs (AMD EPYC, Intel Xeon).", "levels of the glass in our DFT code, once with HSE06 and twice with dielectric-dependent PBE0, 6 runs (112 atoms): 182 to 324 s each on 16 vCPUs (AMD EPYC).", "melt and quench of the film with PET-MAD, 16 runs (166 atoms): 1,031 to 3,169 s each on 4 vCPUs (AMD EPYC, Intel Xeon).", "relaxation of the sheet on the film with PET-MAD and D3, 16 runs (202 atoms): 475 to 1,408 s each on 4 vCPUs (AMD EPYC, Intel Xeon).", "r²SCAN+rVV10 relaxation of the stack in our DFT code, 16 runs (202 atoms): 98 to 192 s each on 16 vCPUs (AMD EPYC, Intel Xeon)."]}